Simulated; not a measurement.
{"formula": "HfCu4Zn8", "space_group": "I4/mmm", "property": "Bader charges", "method": {"name": "r²SCAN, with Bader's analysis of the density", "program": "our DFT code", "known_error": "In our tests on over 100 crystals, our DFT code's and VASP's mean charges of an element differed by 0.01 e in the median, and by about 0.3 e at most, in perchlorates, where our DFT code's match a calculation with all the electrons."}, "notes": ["Sites are numbered by element in the order of the structure's list, and are given only where an element's atoms differ by 0.05 e or more.", "A Bader charge is not an oxidation state: in a salt it's usually smaller, and in an alloy it also counts how the atoms share the space.", "Our own script averages the atoms' charges, and gives any maximum of the density on a bond between two like atoms of a non-metal or metalloid to those atoms.", "Electrons between the atoms, as in an electride, count as an atom's unless the density has a maximum there.", "The values leave out spin–orbit coupling."], "values": {"mean_charges_e": {"Hf": 1.57, "Cu": -0.31, "Zn": -0.04}, "charges_of_unlike_sites_e": {"Zn1": 0.01, "Zn2": -0.09}, "mean_basin_volumes_Å3": {"Hf": 15.6, "Cu": 12.8, "Zn": 13.8}}, "structure": {"cell": {"a": 8.53, "c": 4.867}, "sites": [["Hf", "2a", 0, 0, 0], ["Cu", "8f", 0.25, 0.25, 0.25], ["Zn", "8i", 0.3452, 0, 0], ["Zn", "8j", 0.2864, 0.5, 0]], "relaxed_in": "r²SCAN", "starting_structure": "a calculated one from the Alexandria database"}, "ground_state": {"method": "r²SCAN", "program": "our DFT code", "energy_above_hull_meV_per_atom": 7, "magnetic_order": "none"}, "run_times": {"this_property": ["Our DFT code, r²SCAN single point with Bader charges (13 atoms, 500 k-points): 43 s on 4 vCPUs (Intel Xeon)."]}}